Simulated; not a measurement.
{"formula": "CaTm2S4", "space_group": "Pnma", "property": "dielectric response", "method": {"name": "r²SCAN perturbation theory, at 0 K", "program": "our DFT code", "known_error": "In our tests against measurements, in r²SCAN, electronic permittivities of main-group and closed-shell compounds were typically 4% too high (65 crystals), and static ones under 20 were 4% off (85, mostly measured at room temperature), but no tested crystal had 4f in the core without being an oxide."}, "notes": ["The indices and the reflectance, at normal incidence, hold well below the gap and above the vibrations, and the polarisability is by Clausius and Mossotti's relation. A single permittivity is a mean over directions, and the single index and the reflectance follow from the mean electronic permittivity. The principal indices are listed lowest first, and the birefringence is their spread.", "Tensors have x along a and y in the plane of a and b, and a Born tensor is that of the atom at its site's listed position, with a row for each direction of the field. An element's sites are numbered in the structure's order.", "The listed frequencies are harmonic, at Γ and transverse, with each degenerate set given once. Stability away from Γ wasn't calculated.", "The remaining notes are on the crystal's structure and ground state.", "Tm is calculated as trivalent, with its 4f electrons held in the core, so their moment and levels are left out. Its PAW file is pslibrary's, regenerated with an added f projector that was set by agreement with VASP.", "Tm's empty 4f level may really lie below the conduction band, and narrow the gap.", "The gap in r²SCAN is typically 20 to 30% too narrow, by our tests."], "values": {"static_permittivity": 14.6, "electronic_permittivity": 5.58, "ionic_permittivity": 9.01, "refractive_index": 2.36, "principal_refractive_indices": [2.304, 2.37, 2.409], "birefringence": 0.106, "reflectance_below_the_gap": 0.164, "electronic_polarisability_Å3_per_formula_unit": 23.1, "static_permittivity_tensor": [[14.3, 0, 0], [0, 15.3, 0], [0, 0, 14.1]], "electronic_permittivity_tensor": [[5.62, 0, 0], [0, 5.8, 0], [0, 0, 5.31]], "born_charges_e": [{"site": "Ca", "mean": 2.68, "tensor": [[2.7, 0, -0.12], [0, 2.54, 0], [-0.11, 0, 2.79]]}, {"site": "Tm1", "mean": 3.71, "tensor": [[3.59, 0, -0.49], [0, 4.23, 0], [-0.46, 0, 3.32]]}, {"site": "Tm2", "mean": 3.67, "tensor": [[3.89, 0, 0.56], [0, 4.12, 0], [0.53, 0, 2.98]]}, {"site": "S1", "mean": -2.54, "tensor": [[-2.61, 0, 0.48], [0, -3.02, 0], [0.3, 0, -1.99]]}, {"site": "S2", "mean": -2.47, "tensor": [[-2.61, 0, -0.02], [0, -2.8, 0], [-0.11, 0, -2.0]]}, {"site": "S3", "mean": -2.48, "tensor": [[-2.39, 0, 0.02], [0, -2.74, 0], [0.05, 0, -2.32]]}, {"site": "S4", "mean": -2.56, "tensor": [[-2.57, 0, 0.3], [0, -2.33, 0], [0.35, 0, -2.79]]}], "infrared_active_frequencies_cm-1": [57, 64, 68, 77, 82, 109, 112, 125, 135, 136, 169, 177, 191, 192, 194, 200, 204, 209, 221, 228, 235, 236, 239, 240, 247, 270, 287, 299, 300, 301, 317, 332], "permittivity_that_each_adds": [0.0, 0.0, 0.01, 0.03, 0.0, 0.02, 0.0, 0.09, 0.01, 0.02, 1.97, 0.27, 0.72, 0.16, 0.29, 2.48, 1.57, 0.01, 0.38, 0.05, 0.01, 0.43, 0.11, 0.15, 0.03, 0.1, 0.0, 0.05, 0.0, 0.01, 0.04, 0.0], "other_optical_frequencies_cm-1": [39, 53, 54, 58, 64, 65, 65, 67, 75, 76, 85, 96, 117, 124, 131, 132, 133, 158, 171, 180, 181, 191, 194, 194, 198, 202, 206, 210, 211, 215, 215, 215, 234, 235, 235, 236, 239, 244, 246, 247, 253, 261, 267, 268, 309, 312, 317, 320, 325], "highest_polar_longitudinal_frequency_cm-1": 343}, "structure": {"cell": {"a": 12.822, "b": 3.846, "c": 12.989}, "sites": [["Ca", "4c", 0.1308, 0.25, 0.0833], ["Tm", "4c", 0.3528, 0.25, 0.2977], ["Tm", "4c", 0.393, 0.25, 0.9172], ["S", "4c", 0.0308, 0.25, 0.8815], ["S", "4c", 0.242, 0.25, 0.4737], ["S", "4c", 0.2827, 0.25, 0.7384], ["S", "4c", 0.4662, 0.25, 0.118]], "relaxed_in": "r²SCAN", "starting_structure": "a calculated one from the Materials Project"}, "ground_state": {"method": "r²SCAN", "program": "our DFT code", "energy_above_hull_meV_per_atom": 0, "magnetic_order_without_4f_moments": "none"}, "notes_on_the_results": {"notes": ["Of the 9.01 that the ions add to the mean permittivity, 2.48 comes from the vibration at 200 cm⁻¹ (kinetic energy 76% S and 14% Tm), 1.97 from that at 169 cm⁻¹ (60% S and 32% Ca) and 1.57 from that at 204 cm⁻¹ (61% S, 25% Tm and 14% Ca). The polar vibrations' mean frequency, weighted by what each adds and taken over inverse squares, is 193 cm⁻¹.", "The lowest optical vibration's kinetic energy is 76% Tm and 21% S, and the highest one's 81% S and 11% Ca.", "The structure's symmetry forbids piezoelectricity."]}, "run_times": {"this_property": ["Our DFT code, r²SCAN DFPT Γ-point phonons, permittivity and Born charges with their ground state (28 atoms, 32 k-points, 192-point k-mesh for the field's response in a reduced basis): 26 min on 16 vCPUs (Intel Xeon)."]}}